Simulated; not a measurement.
{"formula": "Ni2HfGa", "space_group": "Fm-3m", "property": "relaxed structure and ground state", "method": {"name": "BEEF-vdW", "program": "VASP 6.6.1", "in_general": "The crystal is relaxed with density functional theory in VASP, a plane-wave PAW code, using BEEF-vdW, a nonlocal van der Waals functional that was trained on molecules, solids and surfaces, with spin. DFT starts from a learned potential's guess (PET-MAD or PET-OMat) where that lies near the starting structure, and from the starting structure too where the guess goes far. A few collinear magnetic orders are tried wherever a moment survives, and the relaxation keeps the starting symmetry unless such an order lowers it. All this is at 0 K, for perfectly ordered crystals, without zero-point energy, spin–orbit coupling or a Hubbard U. VASP gives the energies, forces and stresses, and our own optimiser moves the atoms and the cell, with the stress corrected for the finite cutoff."}, "values": {"volume_Å3_per_atom": 14.25, "density_g_per_cm3": 10.65, "formation_energy_eV_per_atom": -0.538, "band_gap_eV": 0.0, "magnetic_order": "none"}, "structure": {"cell": {"a": 6.109}, "sites": [["Ni", "8c", 0.25, 0.25, 0.25], ["Hf", "4a", 0, 0, 0], ["Ga", "4b", 0.5, 0.5, 0.5]], "relaxed_in": "BEEF-vdW", "starting_structure": "a measured one from the Crystallography Open Database", "before_relaxation": {"space_group": "Fm-3m", "cell": {"a": 6.045}, "sites": [["Ni", "8c", 0.25, 0.25, 0.25], ["Hf", "4a", 0, 0, 0], ["Ga", "4b", 0.5, 0.5, 0.5]]}}, "measured": ["Measured at an unlisted temperature: a = 6.045 Å (Materials Letters 1, 90, 1983; COD 1523077). The relaxed volume is 3.2% larger."], "notes_on_the_results": {"notes": ["Relaxed Ni₂HfGa: space group Fm-3m, 4 atoms in the primitive cell, 14.25 Å³ per atom, 10.65 g/cm³", "Neighbours: Ni has 4 Hf at 2.65 Å, 4 Ga at 2.65 Å and 6 Ni at 3.05 Å. Hf has 8 Ni at 2.65 Å and 6 Ga at 3.05 Å. Ga has 8 Ni at 2.65 Å and 6 Hf at 3.05 Å.", "Formation energy: −0.538 eV per atom, from ferromagnetic fcc Ni (space group Fm-3m), hcp Hf (space group P6_3/mmc) and α-Ga (space group Cmce).", "Magnetism: no moments. No lower state came from starting with parallel spins.", "Band gap (BEEF-vdW): none, so it is a metal. The density of states at the Fermi level, averaged over about 0.1 eV, is 0.73 per eV per atom."]}, "run_times": {"this_calculation": ["VASP, BEEF-vdW single point, 3 runs (4 atoms, light settings): from 26 s (432 k-points) to 45 s (5×5×5 k-mesh, spin-polarised) on 16 vCPUs (AMD EPYC), summing to 1.8 min.", "The learned potential PET-OMat, finite-difference Hessian to precondition DFT's relaxation, 2 runs (4 atoms): 10 s each on 4 vCPUs (AMD EPYC).", "VASP, BEEF-vdW relaxation, 2 runs (4 atoms, 3 steps): 71 s (7×7×7 k-mesh) and 1.7 min (12×12×12 k-mesh) on 16 vCPUs (AMD EPYC).", "VASP, BEEF-vdW single point with band energies (4 atoms, 9×9×9 k-mesh, bands at 72 k-points): 37 s on 16 vCPUs (AMD EPYC).", "Together these used 87 vCPU-minutes."]}}